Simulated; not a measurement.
{"formula": "HfMnAl5", "space_group": "P4/mmm", "property": "plasma frequency and Fermi velocity", "method": {"name": "r²SCAN", "program": "The DFT code and BoltzTraP2 26.3.1", "known_error": "In our tests on 28 metals, its plasma frequencies missed the measured ones by 13% in the median and were mostly too high, most of all in the magnets Fe and FeSn, at 1.7 and 2.6 times the measured."}, "notes": ["BoltzTraP2 interpolated the bands from 556 irreducible k-points. The sums over the Fermi surface are at 300 K, without spin–orbit coupling. The plasma frequency is Drude's, unscreened. All electrons are taken to have one mean free path λ, which isn't calculated. Correlations that make electrons heavier are left out.", "These are the figures of the magnetic order that is given, and can change much with that order.", "The remaining notes are on the crystal's structure and ground state.", "r²SCAN can give a metal moments that are too large, or that the real one lacks, and can choose the wrong order."], "values": {"plasma_frequency_eV": 2.65, "rms_fermi_velocity_1e5_m_per_s": 3.92, "resistivity_times_mean_free_path_1e-16_ohm_m2": 30.5, "lowest_plasma_frequency_eV": 2.3, "highest_plasma_frequency_eV": 3.24, "resistivity_times_mean_free_path_along_best_axis_1e-16_ohm_m2": 20.7, "resistivity_times_mean_free_path_along_worst_axis_1e-16_ohm_m2": 40.1}, "structure": {"cell": {"a": 4.18, "c": 6.639}, "sites": [["Hf", "1a", 0, 0, 0], ["Mn", "1b", 0, 0, 0.5], ["Al", "1c", 0.5, 0.5, 0], ["Al", "4i", 0, 0.5, 0.3017]], "relaxed_in": "r²SCAN", "starting_structure": "a calculated one from the Alexandria database"}, "ground_state": {"method": "r²SCAN", "program": "dft", "energy_above_hull_meV_per_atom": 66, "magnetic_order": "antiferromagnetic"}, "notes_on_the_results": {"notes": ["The plasma frequency is 2.30 eV in the ab plane and 3.24 along c, with a root mean square of 2.65. On their own k-mesh, these sums have 0.29 states per eV and atom at the Fermi level.", "The resistivity times λ is 40.1 × 10⁻¹⁶ Ω m² in the ab plane and 20.7 along c, with a harmonic mean of 30.5."]}, "run_times": {"this_property": ["r²SCAN single point with band energies, 7 runs (14 atoms, 392 k-points, spin-polarised): from 18 s (bands at 46 k-points) to 67 s (bands at 320 k-points) on 16 vCPUs (Intel Xeon), summing to 5.1 min.", "BoltzTraP2, band interpolation and Boltzmann transport, 4 runs (14 atoms, 10 bands): from 4 s (46 irreducible k-points) to 6 s (556 irreducible k-points) on 4 vCPUs (Intel Xeon), summing to 20 s.", "Together these used 83 vCPU-minutes."]}}